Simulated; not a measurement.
{"formula": "SrB4O7", "space_group": "Pmn2_1", "property": "band gap", "method": {"name": "HSE06, without phonons or spin–orbit coupling, but for the values that name the coupling", "program": "dft"}, "notes": ["HSE06's band edges were sought on its k-mesh, at points where the ground state's bands lie at or near their edges, and where its own levels pointed to a narrower gap. So a place that symmetry doesn't fix is usually taken from those bands, and is only rough.", "Coordinates of k are in the reciprocal axes of the conventional cell."], "values": {"band_gap_eV": 9.22, "gap_type": "indirect", "valence_top_at": "near k = (0.06, 0.5, 0.42)", "conduction_bottom_at": "Γ", "least_direct_gap_eV": 9.59, "least_direct_gap_at": "Γ", "band_gap_with_spin_orbit_eV": 9.22}, "measured": ["Measured: optical gap 10.33 eV (orthorhombic Pmn21, optical absorption edge)."], "structure": {"cell": {"a": 10.719, "b": 4.429, "c": 4.238}, "sites": [["Sr", "2a", 0, 0.2115, 0], ["B", "4b", 0.1217, 0.674, 0.4704], ["B", "4b", 0.249, 0.8218, 0.9952], ["O", "2a", 0, 0.7723, 0.5761], ["O", "4b", 0.1355, 0.7264, 0.1342], ["O", "4b", 0.1414, 0.357, 0.5418], ["O", "4b", 0.2223, 0.868, 0.6381]], "relaxed_in": "r²SCAN", "starting_structure": "a measured one from the Crystallography Open Database"}, "ground_state": {"method": "r²SCAN", "program": "dft", "energy_above_hull_meV_per_atom": 0, "band_gap_eV": 8.01, "magnetic_order": "none"}, "notes_on_the_results": {"notes": ["Spin–orbit coupling doesn't change the gap in r²SCAN on this structure, and so is taken not to change HSE06's."], "on_the_method": {"known_error": "In our tests on 19 crystals other than halides to which it gave over 6 eV, HSE06 missed the measured gap, mostly an edge of absorption, by 0.65 eV on average, and was usually too narrow."}}, "run_times": {"this_property": ["HSE06 single point with band energies (24 atoms, 36 k-points, bands at 3 k-points): 45 s on 16 vCPUs (AMD EPYC).", "r²SCAN+SOC single point with band energies (24 atoms, 60 k-points, with a search for the band edges): 3.8 min on 16 vCPUs (AMD EPYC).", "Together these used 73 vCPU-minutes.", "Of these, the runs added for a study of the band edges with spin–orbit coupling used 61 vCPU-minutes."]}}